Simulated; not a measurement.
{"formula": "PbBrCl", "space_group": "R-3m", "property": "refractive index and optical absorption", "method": {"name": "r²SCAN with spin–orbit coupling, by independent particles, with the shift that would give HSE06's gap without the coupling, and without excitons, local fields or phonons", "program": "dft", "known_error": "In our tests it missed 15 measured gaps of compounds of Tl, Pb or Bi by 0.4 eV on average, mostly too low, and eight refractive indices were 4% too high."}, "notes": ["Each transition is smeared by 0.1 eV, which limits how well an onset is placed.", "Local fields would lower the index and the absorption most for light polarised perpendicular to its layers. In our tests on four layered semiconductors, that index less the one within the layers was 0.2 to 0.6 too high, so a large birefringence may be half the real one, and a small one many times too small or of the wrong sign.", "In our tests on five halides of Tl or Pb, HSE06's gap with the coupling was 0.4 to 1.0 eV narrower than the measured one.", "The remaining notes are on the crystal's structure and ground state.", "Without spin–orbit coupling, the gap in r²SCAN+rVV10 of a halide of Tl or Pb is typically about 10% too narrow.", "With spin–orbit coupling a gap in r²SCAN+rVV10 is usually too narrow, so it needn't be nearer the real one than the gap without."], "caution": "The crystal's structure or ground state is in some doubt; see the notes after the results.", "values": {"refractive_index_at_long_wavelengths": 2.17, "electronic_permittivity": 4.69, "refractive_index_at_589_nm": 2.28, "refractive_index_at_589_nm_by_polarisation": {"across c": 2.33, "along c": 2.19}, "birefringence_at_long_wavelengths": 0.124, "birefringence_at_589_nm": 0.146, "abbe_number": 13, "onset_of_direct_absorption_at_1_per_μm_eV": 3.16, "onset_above_band_gap_eV": 0.22, "onset_of_direct_absorption_at_10_per_μm_eV": 3.74, "direct_absorption_at_589_nm_per_μm": 0, "efficiency_of_an_ideal_solar_cell_0.5_μm_thick_by_direct_absorption_percent": 2.8}, "structure": {"cell": {"a": 4.395, "c": 35.242}, "sites": [["Pb", "3a", 0, 0, 0], ["Pb", "3b", 0, 0, 0.5], ["Br", "6c", 0, 0, 0.214], ["Cl", "6c", 0, 0, 0.3741]], "relaxed_in": "r²SCAN+rVV10", "starting_structure": "a calculated one from the Open Quantum Materials Database"}, "ground_state": {"method": "r²SCAN+rVV10", "program": "dft", "energy_above_hull_meV_per_atom": 86, "magnetic_order": "none"}, "notes_on_the_results": {"notes": ["Every transition is moved up by 0.51 eV, which without the coupling would make the least direct gap 3.66 eV, as in HSE06. The coupling narrows r²SCAN's least direct gap by 0.56 eV, to 2.59 eV, which the shift makes 3.10 eV. It narrows r²SCAN's band gap by 0.54 eV, and the same change turns the 3.48 eV in HSE06 into 2.94 eV.", "All polarisations reach 1 per μm together, at 3.16 eV.", "Up to 10 eV, the mean ε₂, smoothed by 0.1 eV, has peaks of 5.8 at 4.5 eV and 6.9 at 5.9 eV.", "Sunlight (AM1.5G) offers 2.2 mA/cm² above the band gap of 2.94 eV, of which a film 500 nm thick on a mirror, with no reflection at its front, absorbs 1.2 by direct transitions. With only the radiative loss of a perfect absorber with that gap, a film's efficiency would be 2.8%.", "Without the coupling, by the same functional and shift, absorption would reach 1 per μm at 3.87 eV, which is 0.39 eV above its band gap of 3.48 eV; the spread between polarisations would be 0.40 eV; the index at 589 nm would be 2.19; the Abbe number would be 17.8; a film's efficiency would be 0.3%.", "The remaining notes are on the crystal's structure and ground state.", "The crystal lies 86 meV per atom above another structure of this formula, one from the Materials Project in space group Pnma."]}, "run_times": {"this_property": ["r²SCAN single point, 2 runs (6 atoms): 5 s (64 k-points) and 8 s (242 k-points) on 4 vCPUs (Intel Xeon).", "r²SCAN single point with band energies, 2 runs (6 atoms, 64 k-points): 5 s (bands at 11 k-points) and 7 s (bands at 49 k-points) on 4 vCPUs (Intel Xeon).", "HSE06 single point with band energies (6 atoms, 64 k-points, bands at 4 k-points): 15 s on 16 vCPUs (Intel Xeon).", "r²SCAN+SOC single point with band energies (6 atoms, 64 k-points, with a search for the band edges over many further k-points): 7 s on 16 vCPUs (Intel Xeon).", "r²SCAN+SOC single point with independent-particle optics (6 atoms, 100 k-points, 12,500-point k-mesh for the optics, 126 bands): 7.3 min on 16 vCPUs (Intel Xeon).", "r²SCAN single point with independent-particle optics (6 atoms, 100 k-points, 12,500-point k-mesh for the optics, 63 bands): 1.9 min on 16 vCPUs (Intel Xeon).", "r²SCAN single point with independent-particle optics (6 atoms, 100 k-points, 63 bands, k·p interpolation between the k-points): 25 s on 4 vCPUs (Intel Xeon).", "Together these used 2.6 vCPU-hours."]}}